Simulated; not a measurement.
{"formula": "Ca4IrIn", "space_group": "C2/c", "property": "relaxed structure and formation energy", "method": {"name": "r²SCAN", "program": "our DFT code", "known_error": "On alloys and other crystals with few anions or none in our tests, it missed measured formation enthalpies by 0.05 eV per atom and volumes by 1.5% on average. Its competing phases and elements may have used any of our builds. Put on one zero, their energies agreed within 0.13 meV per atom in nine of ten, but about one magnetic run in fifty ended in another state."}, "notes": ["A learned potential took the relaxation's first steps, and DFT finished it. No distortion of lower symmetry was looked for, except any that an order of spins or orbitals brings, so the crystal may be unstable against one.", "The values with spin–orbit coupling rest on a further run, with no atom moved. All the others leave it out. In our tests on six compounds, our DFT code and VASP differed by 0.01 eV per atom on average in the coupling's effect on the formation energy.", "The hull is built from a list of measured and predicted phases of these elements, in the same method. Most of those were relaxed by a learned potential and then loosely by DFT, which in a few left the potential's cell as it was.", "In our tests the cohesive energies of 22 transition metals missed by 0.4 eV per atom on average, and a compound carries its elements' errors in proportion.", "The states at the Fermi level are averaged over about 0.1 eV.", "A label such as Ca1 counts that element's sites, in the structure's order.", "The formation energy is relative to fcc Ca, fcc Ir and tetragonal In."], "caution": "Some of these results are doubtful; see the notes after them.", "structure": {"cell": {"a": 9.011, "b": 13.688, "c": 6.109, "beta": 110.07}, "sites": [["Ca", "8f", 0.1113, 0.1658, 0.0579], ["Ca", "8f", 0.216, 0.4286, 0.3597], ["Ir", "4e", 0, 0.0012, 0.25], ["In", "4e", 0, 0.633, 0.25]], "relaxed_in": "r²SCAN", "before_relaxation": {"source": "a calculated one from the Alexandria database", "space_group": "C2/c", "cell": {"a": 9.101, "b": 13.736, "c": 6.144, "beta": 110.73}, "sites": [["Ca", "8f", 0.1112, 0.1666, 0.0598], ["Ca", "8f", 0.218, 0.428, 0.355], ["Ir", "4e", 0, 0.0011, 0.25], ["In", "4e", 0, 0.6312, 0.25]]}}, "values": {"formation_energy_eV_per_atom": -0.431, "energy_above_hull_meV_per_atom": 0, "cohesive_energy_eV_per_atom": 3.41, "band_gap_eV": 0.0, "states_at_fermi_level_per_eV_per_atom": 0.39, "unenhanced_sommerfeld_coefficient_mJ_per_K2_per_mol_of_atoms": 0.93, "density_g_per_cm3": 4.39, "volume_Å3_per_atom": 29.49, "magnetic_order": "none", "formation_energy_with_spin_orbit_eV_per_atom": -0.42, "band_gap_with_spin_orbit_eV": 0.0, "states_at_fermi_level_with_spin_orbit_per_eV_per_atom": 0.4, "dimensions_of_bonding": 3, "is_polar": false, "nearest_neighbours_Å": {"Ca–Ir": 2.88, "Ca–In": 3.29}, "neighbours": {"Ca1": "2 Ir at 2.88 and 2.91 Å (64° apart), 2 In at 3.29 and 3.32 Å and 7 Ca at 3.56 to 3.65 Å", "Ca2": "2 Ir at 2.99 and 3.03 Å (61° apart), 3 In (1 at 3.34 and 2 at 3.66 Å) and 7 Ca at 3.56 to 3.66 Å", "Ir": "8 Ca at 2.88 to 3.03 Å and 2 Ir at 3.05 Å", "In": "10 Ca at 3.29 to 3.66 Å"}, "lowest_mixture_of_other_formulas": [{"formula": "Ca8In3", "space_group": "P-1", "share_of_atoms": 0.611, "formation_energy_eV_per_atom": -0.423, "structure_is_from": "the Materials Project"}, {"formula": "Ca5Ir2", "space_group": "C2/c", "share_of_atoms": 0.243, "formation_energy_eV_per_atom": -0.347, "structure_is_from": "Alexandria"}, {"formula": "CaIr2", "space_group": "P6_3/mmc", "share_of_atoms": 0.146, "formation_energy_eV_per_atom": -0.545, "structure_is_by_analogy": true}], "energy_above_that_mixture_meV_per_atom": -9}, "notes_on_the_results": {"notes": ["Another structure of this formula, one built by analogy with a form of Ca₄RhIn, in space group P-1, lies 5 meV per atom below the crystal, which counts as a tie, and has nearly the same volume.", "The relaxed crystal is itself among the listed phases, one from Alexandria.", "No moments survive from a start with parallel spins."]}, "run_times": {"relaxation_and_ground_state": ["The learned potential PET-MAD, first guess at the structure, which DFT may not use (12 atoms): 16 s on 4 vCPUs (AMD EPYC).", "Our DFT code, r²SCAN single point, 3 runs (12 atoms): from 14 s (96 k-points, light settings) to 51 s (288 k-points) on 4 vCPUs (Intel Xeon 6975P-C), summing to 99 s.", "Our DFT code, r²SCAN single point (12 atoms, 96 k-points, spin-polarised, light settings): 10 s on 16 vCPUs (AMD EPYC).", "Our DFT code, r²SCAN relaxation (12 atoms, 135 k-points, 5 steps): 18 s on 16 vCPUs (Intel Xeon).", "Our DFT code, r²SCAN single point with band energies (12 atoms, 160 k-points, bands at 188 k-points): 2.5 min on 4 vCPUs (Intel Xeon).", "Our DFT code, r²SCAN single point with density of states (12 atoms, 75 k-points, 600-point k-mesh for the density of states): 39 s on 4 vCPUs (Intel Xeon 6975P-C).", "Our DFT code, r²SCAN+SOC single point with density of states (12 atoms, 75 k-points, 600-point k-mesh for the density of states): 4 s on one H100 GPU.", "Together these used 28 vCPU-minutes and 4 s of an H100."]}}